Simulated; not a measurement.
{"formula": "Sc6Mg2O", "space_group": "Fm-3m", "property": "plasma frequency and Fermi velocity", "method": {"name": "r²SCAN", "program": "The DFT code and BoltzTraP2 26.3.1", "known_error": "In our tests on 28 metals, its plasma frequencies missed the measured ones by 13% in the median and were mostly too high, most of all in the magnets Fe and FeSn, at 1.7 and 2.6 times the measured."}, "notes": ["BoltzTraP2 interpolated the bands from 47 irreducible k-points. The sums over the Fermi surface are at 300 K, without spin–orbit coupling. The plasma frequency is Drude's, unscreened. All electrons are taken to have one mean free path λ, which isn't calculated. Correlations that make electrons heavier are left out.", "These are the figures of the magnetic order that is given, and can change much with that order."], "caution": "The crystal's structure or ground state is in some doubt; see the notes after the results.", "structure": {"cell": {"a": 9.096}, "sites": [["Sc", "24e", 0.245, 0, 0], ["Mg", "8c", 0.25, 0.25, 0.25], ["O", "4a", 0, 0, 0]], "relaxed_in": "r²SCAN", "starting_structure": "a calculated one from the Alexandria database"}, "values": {"plasma_frequency_eV": 2.59, "rms_fermi_velocity_1e5_m_per_s": 2.55, "resistivity_times_mean_free_path_1e-16_ohm_m2": 20.4, "spin_polarisation_of_current_percent": 34}, "ground_state": {"method": "r²SCAN", "program": "dft", "energy_above_hull_meV_per_atom": 52, "magnetic_order": "ferromagnetic", "kind_of_order_is_decided_in_this_method": false}, "notes_on_the_results": {"notes": ["The mean plasma frequency is 2.12 eV for the majority spin and 1.49 eV for the minority spin, which add in squares. In these sums the two spins have 0.52 and 0.31 states per eV and atom, with root-mean-square velocities of 2.64 and 2.40 × 10⁵ m/s. With one relaxation time, the current's spin polarisation is 34%, in favour of the majority spin.", "The remaining notes are on the crystal's structure and ground state.", "The magnetic order is undecided, since the lowest states are too close to rank with confidence. DFT often gives a metal weak moments that the real one lacks, so this one's may not be real."]}, "run_times": {"this_property": ["r²SCAN single point with band energies (9 atoms, 8×8×8 k-mesh, bands at 20 k-points, spin-polarised): 16 s on 4 vCPUs (AMD EPYC).", "r²SCAN single point with band energies, 2 runs (9 atoms, 8×8×8 k-mesh, spin-polarised): 9 s (bands at 47 k-points) and 19 s (bands at 320 k-points) on 16 vCPUs (AMD EPYC).", "BoltzTraP2, band interpolation and Boltzmann transport, 2 runs (9 atoms, 17 bands): 8 s (47 irreducible k-points) and 9 s (20 irreducible k-points) on 4 vCPUs (Intel Xeon).", "Together these used 9.7 vCPU-minutes."]}}